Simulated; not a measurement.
{"formula": "Mo(O2)F5", "space_group": "Immm", "property": "a calculation that gave no result", "of": {"calculation": "the spins' linear response", "settings": {"transition": "Curie", "functional": "r2SCAN"}}, "method": {"name": "the spins' linear response, for the crystal as relaxed in r²SCAN+rVV10", "program": "dft"}, "notes": ["The remaining notes are on the crystal's structure and ground state.", "r²SCAN+rVV10 can give a metal moments that are too large, or that the real one lacks, and can choose the wrong order."], "caution": "The crystal's structure or ground state is in some doubt; see the notes after the results.", "structure": {"cell": {"a": 3.987, "b": 7.367, "c": 8.211}, "sites": [["Mo", "2a", 0, 0, 0], ["O", "4f", 0.3488, 0.5, 0], ["F", "2b", 0, 0.5, 0.5], ["F", "8l", 0, 0.1768, 0.1586]], "relaxed_in": "r²SCAN+rVV10", "starting_structure": "a calculated one from the Alexandria database"}, "ground_state": {"method": "r²SCAN+rVV10", "program": "dft", "energy_above_hull_meV_per_atom": 210, "magnetic_order": "ferromagnetic", "kind_of_order_is_decided_in_this_method": false}, "notes_on_the_results": {"notes": ["The calculation in r²SCAN gave no ordering temperature. The response couldn't be completed, as happens where a moment dies on the finer mesh or the state is unstable, so there are no values.", "The remaining notes are on the crystal's structure and ground state.", "The magnetic order is undecided, since the lowest states are too close to rank with confidence.", "The crystal's O₂ or O₃ groups have unpaired electrons, which r²SCAN+rVV10 spreads into a band. The superoxides of K, Rb and Cs are really insulators (Kováčik et al., 2012, arXiv:1206.1423), and this crystal may well be one too."]}, "run_times": {"this_calculation": ["r²SCAN single point (8 atoms, 144 k-points, spin-polarised, light settings): 8 s on 4 vCPUs (AMD EPYC).", "r²SCAN single point with exchange couplings, stopped by an error (8 atoms, 1,029 k-points, spin-polarised): 6.2 min on 16 vCPUs (AMD EPYC).", "Together these used 99 vCPU-minutes."]}}